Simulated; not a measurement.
{"formula": "C9H6EuN3O7", "space_group": "P-1", "property": "band gap and magnetic moments under pressure", "method": {"name": "r²SCAN+rVV10, from cells of slightly less and more volume with the shape and atoms relaxed, at 0 K", "program": "dft", "known_error": "In our tests of r²SCAN on nine mostly stiff crystals without moments, the gap's dE/d ln V was on average 1.0 eV from the measured one and its dE/dP 7 meV per GPa, though a soft crystal's error per GPa can be many times that, and those tests say nothing of a magnet's slopes."}, "notes": ["Its molecules, chains or layers are only weakly bound to one another, so the modulus, and any slope per GPa, is rough.", "The remaining notes are on the crystal's structure and ground state.", "r²SCAN puts Eu's filled 4f levels too high, which narrows the gap of a compound of divalent Eu or closes it, and its volume can be 5% too small. It also binds trivalent Eu too weakly, by about 0.6 eV for each Eu atom beyond its usual error, in our test against measurement.", "Beside the open 4f shell of trivalent Ce, Eu or Yb, the gap in r²SCAN+rVV10 usually opens at the 4f levels, and was 4 to 8 times too narrow in our tests on five oxides.", "r²SCAN+rVV10 can choose the wrong magnetic order, or give one to a crystal that really has none."], "caution": "Some of these results are doubtful; see the notes after them.", "structure": {"cell": {"a": 7.02, "b": 7.93, "c": 10.137, "alpha": 92.49, "beta": 100.06, "gamma": 103.52}, "sites": [["Eu", "2i", 0.214, 0.2104, 0.0804], ["C", "2i", 0.0587, 0.8794, 0.2378], ["C", "2i", 0.093, 0.5507, 0.9741], ["C", "2i", 0.1507, 0.7491, 0.4884], ["C", "2i", 0.166, 0.9999, 0.3534], ["C", "2i", 0.2097, 0.9358, 0.4785], ["C", "2i", 0.3026, 0.0536, 0.5904], ["C", "2i", 0.3075, 0.281, 0.4428], ["C", "2i", 0.3503, 0.2292, 0.5726], ["C", "2i", 0.4957, 0.0424, 0.9326], ["O", "2i", 0.013, 0.9399, 0.123], ["O", "2i", 0.0752, 0.6806, 0.9118], ["O", "2i", 0.1818, 0.6767, 0.5945], ["O", "2i", 0.2478, 0.4945, 0.9989], ["O", "2i", 0.4062, 0.1614, 0.9173], ["O", "2i", 0.4215, 0.0174, 0.1523], ["O", "2i", 0.4663, 0.6008, 0.8001], ["N", "2i", -0.0059, 0.2886, 0.7511], ["N", "2i", 0.0543, 0.6542, 0.3712], ["N", "2i", 0.2179, 0.1706, 0.3352], ["H", "2i", -0.0105, 0.5246, 0.3763], ["H", "2i", 0.3365, 0.0072, 0.6884], ["H", "2i", 0.3465, 0.4177, 0.4245], ["H", "2i", 0.3759, 0.6526, 0.74], ["H", "2i", 0.3904, 0.5523, 0.8685], ["H", "2i", 0.4175, 0.3252, 0.6577]], "relaxed_in": "r²SCAN+rVV10", "starting_structure": "a measured one from the Crystallography Open Database"}, "values": {"gap_slope_with_pressure_meV_per_GPa": 26.7, "gap_slope_with_log_volume_eV": -0.56, "least_direct_gap_slope_with_log_volume_eV": -0.73, "log_moment_slope_with_log_volume": 0.09, "hydrostatic_bulk_modulus_GPa": 20.8}, "ground_state": {"method": "r²SCAN+rVV10", "program": "dft", "energy_above_hull_meV_per_atom": 178, "band_gap_eV": 0.25, "magnetic_order": "ferromagnetic", "kind_of_order_is_decided_in_this_method": false}, "notes_on_the_results": {"notes": ["With 1% less and more volume (steps of 0.01 in ln V), and the shape and atoms relaxed, in the same magnetic order, the pressure changes by +0.22 and −0.20 GPa, which is a bulk modulus of 20.8 GPa. Each 1% of volume changes a by 0.48%, b by 0.17% and c by 0.36%, and the angles too.", "The r²SCAN+rVV10 gap changes by +6 meV when squeezed and by −5 meV when stretched, so dE/d ln V is −0.56 eV and dE/dP is 26.7 meV per GPa.", "The least direct gap changes by +7 meV when squeezed and by −7 meV when stretched, so its dE/d ln V is −0.73 eV and its dE/dP is 35.0 meV per GPa.", "The integral of the spin density's size, which is 0.25 μB per atom, changes by −0.09% when squeezed and by +0.09% when stretched, so d ln m/d ln V is 0.09. The net moment doesn't change.", "A slope of under 1 eV in the volume is within the method's error, so even its sign is unsure.", "The remaining notes are on the crystal's structure and ground state.", "Its Eu has a moment of about 6 μB, which marks it as trivalent, or nearly so. The real trivalent ion has no moment in its ground state, since its orbital moment, which is left out here, cancels its spin. r²SCAN+rVV10 also puts its one empty majority-spin 4f level at or just above the Fermi level, which closes any real gap or makes it far too narrow.", "The magnetic order is undecided, since the lowest states are too close to rank with confidence."]}, "run_times": {"this_property": ["r²SCAN+rVV10 relaxation in a fixed cell, 11 runs (52 atoms, 80 k-points, spin-polarised): from 67 s (1 step) to 4.5 min (8 steps) on 16 vCPUs (AMD EPYC), summing to 34 min.", "r²SCAN+rVV10 single point with band energies, 3 runs (52 atoms, 80 k-points, spin-polarised): from 90 s (bands at 158 k-points) to 1.7 min (bands at 157 k-points) on 16 vCPUs (AMD EPYC), summing to 4.8 min.", "Together these used 10 vCPU-hours."]}}